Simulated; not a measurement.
{"series": "Mo (in place of Cu) paired with another guest in Cu", "what_changes": "the other guest", "about": "These values are gathered from the members' own records, and the series may have further members that aren't given here. A pair of members is compared in the methods that have both. The methods disagree on it if two put it in opposite orders, each by more than any stated margin, and it's otherwise too close to tell if one is within that margin. Signs are counted likewise. A percentage is null where the mean size is within the margin. Agreement between methods doesn't show that they're right.", "quantities": [{"quantity": "the greatest binding energy among the forms calculated, positive where the two attract, in eV", "methods_and_checks": ["Plane-wave PAW DFT in VASP 6.6.1, at 0 K and with no zero-point energy, in one periodic supercell of the ideal crystal. The learned potential PET-MAD proposed starts, and r²SCAN relaxed them. PBEsol and RPBE are single points on those structures, scaled to each one's own volume, and might themselves prefer others. All three share r²SCAN's corrections for a denser k-mesh and for elastic images. Against five measured pairs of substitutional metals in Cu and Ag, r²SCAN's mean error is 0.03 eV (29%), and it missed our mark on their differences, so close members may be out of order. It binds six measured pairs with interstitial guests in Nb and Ta 8 to 80% too weakly, which met our mark for two interstitials, and missed it for an interstitial with a substitutional guest. Compounds haven't been checked. In three tests in Al and Cu, a larger cell moved r²SCAN's values by 0.001 to 0.08 eV (2 to 60%)."], "members": [{"member": "Al (in place of Cu)", "note": "r²SCAN's are 2.64 Å apart. Its own record lists doubts.", "r²SCAN": 0.09, "PBEsol": 0.066, "RPBE": 0.144}, {"member": "B (between the sites)", "note": "r²SCAN's are 2.01 Å apart. Its own record lists doubts.", "r²SCAN": 0.647, "PBEsol": 0.604, "RPBE": 0.737}, {"member": "C (between the sites)", "note": "r²SCAN's are 1.88 Å apart.", "r²SCAN": 1.282, "PBEsol": 1.23, "RPBE": 1.344}, {"member": "Cl (in place of Cu)", "note": "r²SCAN's are 4.56 Å apart.", "r²SCAN": 0.103, "PBEsol": 0.114, "RPBE": 0.108}, {"member": "F (in place of Cu)", "note": "r²SCAN's are 2.10 Å apart.", "r²SCAN": 0.22, "PBEsol": 0.23, "RPBE": 0.197}, {"member": "H (between the sites)", "note": "r²SCAN's are 1.87 Å apart.", "r²SCAN": 0.216, "PBEsol": 0.198, "RPBE": 0.266}, {"member": "Mo (in place of Cu)", "note": "r²SCAN's are 2.37 Å apart. Its own record lists doubts.", "r²SCAN": 1.133, "PBEsol": 1.091, "RPBE": 1.166}, {"member": "N (between the sites)", "note": "r²SCAN's are 1.84 Å apart.", "r²SCAN": 1.361, "PBEsol": 1.342, "RPBE": 1.409}, {"member": "O (between the sites)", "note": "r²SCAN's are 1.91 Å apart.", "r²SCAN": 0.687, "PBEsol": 0.73, "RPBE": 0.728}, {"member": "P (in place of Cu)", "note": "r²SCAN's are 2.43 Å apart.", "r²SCAN": 0.437, "PBEsol": 0.434, "RPBE": 0.466}, {"member": "S (in place of Cu)", "note": "r²SCAN's are 2.38 Å apart. Its own record lists doubts.", "r²SCAN": 0.311, "PBEsol": 0.34, "RPBE": 0.338}, {"member": "Ti (in place of Cu)", "note": "r²SCAN's are 2.49 Å apart. Its own record lists doubts.", "r²SCAN": 0.472, "PBEsol": 0.442, "RPBE": 0.517}], "agreement": {"margin": 0.02, "all methods": {"on_each_member's_sign": {"agree": 12, "disagree": 0}, "on_each_pair's_order": {"agree": 62, "disagree": 2, "too_close_to_tell": 2}}, "PBEsol against r²SCAN": {"on_each_member's_sign": {"agree": 12, "disagree": 0}, "on_each_pair's_order": {"agree": 63, "disagree": 0, "too_close_to_tell": 3}, "mean_difference": -0.0115, "mean_absolute_difference_as_percent_of_the_mean_size": 4.7, "mean_absolute_difference_in_changes_between_members_as_percent_of_their_mean_size": 6.8}, "RPBE against r²SCAN": {"on_each_member's_sign": {"agree": 12, "disagree": 0}, "on_each_pair's_order": {"agree": 63, "disagree": 0, "too_close_to_tell": 3}, "mean_difference": 0.0384, "mean_absolute_difference_as_percent_of_the_mean_size": 7.3, "mean_absolute_difference_in_changes_between_members_as_percent_of_their_mean_size": 6.1}}}, {"quantity": "the binding energy of the closest form calculated (r²SCAN's lowest of any within 0.15 Å of the least distance), positive where the two attract, in eV", "methods_and_checks": ["Plane-wave PAW DFT in VASP 6.6.1, at 0 K and with no zero-point energy, in one periodic supercell of the ideal crystal. The learned potential PET-MAD proposed starts, and r²SCAN relaxed them. PBEsol and RPBE are single points on those structures, scaled to each one's own volume, and might themselves prefer others. All three share r²SCAN's corrections for a denser k-mesh and for elastic images. Against five measured pairs of substitutional metals in Cu and Ag, r²SCAN's mean error is 0.03 eV (29%), and it missed our mark on their differences, so close members may be out of order. It binds six measured pairs with interstitial guests in Nb and Ta 8 to 80% too weakly, which met our mark for two interstitials, and missed it for an interstitial with a substitutional guest. Compounds haven't been checked. In three tests in Al and Cu, a larger cell moved r²SCAN's values by 0.001 to 0.08 eV (2 to 60%)."], "members": [{"member": "Al (in place of Cu)", "note": "r²SCAN's are 2.64 Å apart. Its own record lists doubts.", "r²SCAN": 0.09, "PBEsol": 0.066, "RPBE": 0.144}, {"member": "B (between the sites)", "note": "r²SCAN's are 2.01 Å apart. Its own record lists doubts.", "r²SCAN": 0.647, "PBEsol": 0.604, "RPBE": 0.737}, {"member": "C (between the sites)", "note": "r²SCAN's are 1.88 Å apart.", "r²SCAN": 1.282, "PBEsol": 1.23, "RPBE": 1.344}, {"member": "Cl (in place of Cu)", "note": "r²SCAN's are 2.44 Å apart.", "r²SCAN": 0.077, "PBEsol": 0.114, "RPBE": 0.073}, {"member": "F (in place of Cu)", "note": "r²SCAN's are 2.10 Å apart.", "r²SCAN": 0.22, "PBEsol": 0.23, "RPBE": 0.197}, {"member": "H (between the sites)", "note": "r²SCAN's are 1.87 Å apart.", "r²SCAN": 0.216, "PBEsol": 0.198, "RPBE": 0.266}, {"member": "Mo (in place of Cu)", "note": "r²SCAN's are 2.37 Å apart. Its own record lists doubts.", "r²SCAN": 1.133, "PBEsol": 1.091, "RPBE": 1.166}, {"member": "N (between the sites)", "note": "r²SCAN's are 1.84 Å apart.", "r²SCAN": 1.361, "PBEsol": 1.342, "RPBE": 1.409}, {"member": "O (between the sites)", "note": "r²SCAN's are 1.91 Å apart.", "r²SCAN": 0.687, "PBEsol": 0.73, "RPBE": 0.728}, {"member": "P (in place of Cu)", "note": "r²SCAN's are 2.43 Å apart.", "r²SCAN": 0.437, "PBEsol": 0.434, "RPBE": 0.466}, {"member": "S (in place of Cu)", "note": "r²SCAN's are 2.38 Å apart. Its own record lists doubts.", "r²SCAN": 0.311, "PBEsol": 0.34, "RPBE": 0.338}, {"member": "Ti (in place of Cu)", "note": "r²SCAN's are 2.49 Å apart. Its own record lists doubts.", "r²SCAN": 0.472, "PBEsol": 0.442, "RPBE": 0.517}], "agreement": {"margin": 0.02, "all methods": {"on_each_member's_sign": {"agree": 12, "disagree": 0}, "on_each_pair's_order": {"agree": 62, "disagree": 2, "too_close_to_tell": 2}}, "PBEsol against r²SCAN": {"on_each_member's_sign": {"agree": 12, "disagree": 0}, "on_each_pair's_order": {"agree": 63, "disagree": 0, "too_close_to_tell": 3}, "mean_difference": -0.00933, "mean_absolute_difference_as_percent_of_the_mean_size": 5.0, "mean_absolute_difference_in_changes_between_members_as_percent_of_their_mean_size": 7.3}, "RPBE against r²SCAN": {"on_each_member's_sign": {"agree": 12, "disagree": 0}, "on_each_pair's_order": {"agree": 63, "disagree": 0, "too_close_to_tell": 3}, "mean_difference": 0.0377, "mean_absolute_difference_as_percent_of_the_mean_size": 7.3, "mean_absolute_difference_in_changes_between_members_as_percent_of_their_mean_size": 6.3}}}]}